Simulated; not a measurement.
{"formula": "AgAuTe4", "space_group": "P2/c", "property": "relaxed structure and ground state", "method": {"name": "rev-vdW-DF2", "program": "VASP 6.6.1", "in_general": "The crystal is relaxed with density functional theory in VASP, a plane-wave PAW code, using rev-vdW-DF2, a nonlocal van der Waals functional, with spin. DFT starts from a learned potential's guess (PET-MAD or PET-OMat) where that lies near the starting structure, and from the starting structure too where the guess goes far. A few collinear magnetic orders are tried wherever a moment survives, and the relaxation keeps the starting symmetry unless such an order lowers it. All this is at 0 K, for perfectly ordered crystals, without zero-point energy, spin–orbit coupling or a Hubbard U. VASP gives the energies, forces and stresses, and our own optimiser moves the atoms and the cell, with the stress corrected for the finite cutoff."}, "values": {"volume_Å3_per_atom": 28.04, "density_g_per_cm3": 8.05, "formation_energy_eV_per_atom": -0.058, "band_gap_eV": 0.0, "magnetic_order": "none"}, "structure": {"cell": {"a": 8.949, "b": 4.449, "c": 10.233, "beta": 124.33}, "sites": [["Ag", "2e", 0, 0.0126, 0.25], ["Au", "2b", 0.5, 0.5, 0], ["Te", "4g", 0.1983, 0.4767, 0.202], ["Te", "4g", 0.3103, 0.0817, 0.0485]], "relaxed_in": "rev-vdW-DF2", "starting_structure": "a measured one from the Crystallography Open Database", "before_relaxation": {"space_group": "P2/c", "cell": {"a": 8.864, "b": 4.478, "c": 10.178, "beta": 124.44}, "sites": [["Ag", "2e", 0, 0.0182, 0.25], ["Au", "2b", 0.5, 0.5, 0], ["Te", "4g", 0.2014, 0.4722, 0.2011], ["Te", "4g", 0.3089, 0.0955, 0.0455]]}}, "measured": ["Measured at an unlisted temperature: a = 8.864 Å, b = 4.478 Å, c = 10.178 Å and β = 124.44° (TMPM. Tschermaks Mineralogische und Petrographische Mitteilungen 33, 203, 1984; COD 1509207). The relaxed volume is 1.0% larger. In the measured cell, the relaxed fractional coordinates put every atom within 0.07 Å of its measured place."], "notes_on_the_results": {"notes": ["Relaxed AgAuTe₄: space group P2/c, 12 atoms in the primitive cell, 28.04 Å³ per atom, 8.05 g/cm³", "Neighbours: Ag has 6 Te (2 at 2.77, 2 at 2.94 and 2 at 3.17 Å) [AgTe₆ octahedron, uneven bonds, angles 76 to 104°]. Au has 6 Te (2 at 2.70, 2 at 2.75 and 2 at 3.28 Å). Te1 has 1 Au at 2.70 Å, 1 Te at 2.89 Å and 2 Ag at 2.94 and 3.17 Å. Te2 has 2 Au at 2.75 and 3.28 Å, 1 Ag at 2.77 Å and 1 Te at 2.89 Å.", "Formation energy: −0.058 eV per atom, from fcc Ag (space group Fm-3m), fcc Au (space group Fm-3m) and trigonal Te (space group P3_121).", "Magnetism: no moments. No lower state came from starting with parallel spins.", "Band gap (rev-vdW-DF2): none, as the valence and conduction bands overlap, by at least 0.43 eV. The density of states at the Fermi level, averaged over about 0.1 eV, is 0.15 per eV per atom."]}, "run_times": {"this_calculation": ["VASP, rev-vdW-DF2 single point, 4 runs (12 atoms): from 74 s (16 k-points, spin-polarised, light settings) to 3.1 min (144 k-points) on 16 vCPUs, summing to 8.4 min.", "The learned potential PET-OMat, finite-difference Hessian to precondition DFT's relaxation, 2 runs (12 atoms): 11 to 13 s each on 4 vCPUs (AMD EPYC).", "VASP, rev-vdW-DF2 relaxation, 2 runs (12 atoms): 7.0 min (60 k-points, 5 steps) and 14 min (144 k-points, 3 steps) on 16 vCPUs.", "VASP, rev-vdW-DF2 single point with band energies (12 atoms, 144 k-points, bands at 573 k-points): 13 min on 16 vCPUs (AMD EPYC).", "Together these used 11 vCPU-hours."]}}